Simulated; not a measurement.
{"formula": "HfCu4Zn5", "space_group": "P4/mmm", "property": "Bader charges", "method": {"name": "r²SCAN, with Bader's analysis of the density", "program": "our DFT code", "known_error": "In our tests on over 100 crystals, our DFT code's and VASP's mean charges of an element differed by 0.01 e in the median, and by about 0.3 e at most, in perchlorates, where our DFT code's match a calculation with all the electrons."}, "notes": ["Sites are numbered by element in the order of the structure's list, and are given only where an element's atoms differ by 0.05 e or more.", "A Bader charge is not an oxidation state: in a salt it's usually smaller, and in an alloy it also counts how the atoms share the space.", "Our own script averages the atoms' charges, and gives any maximum of the density on a bond between two like atoms of a non-metal or metalloid to those atoms.", "Electrons between the atoms, as in an electride, count as an atom's unless the density has a maximum there.", "The values leave out spin–orbit coupling."], "values": {"mean_charges_e": {"Hf": 0.98, "Cu": -0.18, "Zn": -0.05}, "charges_of_unlike_sites_e": {"Zn1": 0.17, "Zn2": -0.37, "Zn3": 0.17}, "mean_basin_volumes_Å3": {"Hf": 16.2, "Cu": 12.9, "Zn": 13.4}}, "structure": {"cell": {"a": 2.978, "c": 15.211}, "sites": [["Hf", "1a", 0, 0, 0], ["Cu", "2g", 0, 0, 0.2212], ["Cu", "2g", 0, 0, 0.4073], ["Zn", "1d", 0.5, 0.5, 0.5], ["Zn", "2h", 0.5, 0.5, 0.129], ["Zn", "2h", 0.5, 0.5, 0.3142]], "relaxed_in": "r²SCAN", "starting_structure": "a calculated one from the Alexandria database"}, "ground_state": {"method": "r²SCAN", "program": "our DFT code", "energy_above_hull_meV_per_atom": 46, "magnetic_order": "none"}, "run_times": {"this_property": ["Our DFT code, r²SCAN single point with Bader charges (10 atoms, 676 k-points): 36 s on 4 vCPUs (Intel Xeon)."]}}